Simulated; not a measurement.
{"formula": "Cs3FeBr5", "space_group": "I4/mcm", "property": "phonon spectrum", "method": {"name": "harmonic phonons by finite displacements in r²SCAN+U+rVV10", "program": "The DFT code for the forces and phonopy 4.13 for the interpolation, with our own scripts for the force constants and sums", "known_error": "In our tests of r²SCAN on magnetic insulators, mostly with a U, the highest optical frequency at Γ, without any longitudinal shift, was typically 1% from the measured one and at worst 35% (17 crystals), and the entropy, which lacks the spins' part, up to 22% too low (4)."}, "notes": ["The force constants are from frozen waves at 3 distinct wavevectors, on a superlattice that is at least 13 Å across.", "The LO–TO splitting is from Born charges and ε∞ found by perturbation theory with PBEsol+U, on the crystal as relaxed in PBEsol+U, with a U of 3.5 eV on Fe, so the longitudinal modes and the highest frequency are less sure than the rest.", "The optical frequencies at Γ are without the shift of the longitudinal modes.", "The sums over the modes are given whether or not the crystal survives to each temperature, and leave out anharmonicity, thermal expansion and the spins' part.", "An instability between the calculated wavevectors could be missed, as could a weak one to a uniform strain.", "The Debye temperature is that of a Debye spectrum with the same mean frequency, and can lie far from the usual one, which rests on the sound waves.", "The dispersion's lines are in the reciprocal axes of the conventional cell, and run from Γ up to the wave that doubles the primitive cell. A point with * is interpolated, which is least sure for the lowest branches, and can make a real mode imaginary. At ζ = 0 the longitudinal modes have their shift for that direction.", "Wavevectors q are in the reciprocal axes of the conventional cell.", "The remaining notes are on the crystal's structure and ground state.", "In our tests on five chlorides and bromides, the gap in r²SCAN with a U was up to 1.5 eV too narrow.", "r²SCAN+U+rVV10 can choose the wrong magnetic order, or give one to a crystal that really has none."], "caution": "The crystal's structure or ground state is in some doubt; see the notes after the results.", "structure": {"cell": {"a": 9.426, "c": 15.437}, "sites": [["Cs", "4a", 0, 0, 0.25], ["Cs", "8h", 0.157, 0.657, 0], ["Fe", "4b", 0, 0.5, 0.25], ["Br", "4c", 0, 0, 0], ["Br", "16l", 0.1467, 0.6467, 0.3457]], "relaxed_in": "r²SCAN+U+rVV10 (U = 2.5 eV on Fe)", "starting_structure": "a calculated one from the Materials Project"}, "values": {"has_imaginary_modes": false, "highest_frequency_cm-1": 259, "optical_frequencies_at_gamma_cm-1": [23, 23, 33, 33, 40, 41, 41, 42, 42, 43, 43, 44, 44, 45, 47, 48, 50, 53, 53, 58, 58, 63, 64, 66, 67, 67, 67, 67, 73, 74, 75, 77, 77, 84, 84, 84, 84, 89, 89, 91, 93, 93, 96, 175, 176, 224, 224, 227, 227, 248, 248], "highest_longitudinal_frequency_at_gamma_cm-1": 258, "frequencies_at_zone_boundary_cm-1": {"q = (1/2, 1/2, 0)": [18, 28, 29, 33, 35, 35, 35, 36, 38, 40, 41, 41, 43, 45, 46, 47, 47, 48, 51, 51, 51, 55, 56, 57, 59, 59, 59, 59, 67, 68, 68, 69, 70, 74, 78, 81, 84, 84, 86, 89, 90, 91, 93, 93, 93, 101, 176, 176, 221, 226, 228, 235, 248, 252], "q = (0, 0, 1)": [30, 30, 33, 33, 33, 36, 40, 40, 41, 41, 41, 42, 46, 46, 47, 48, 48, 52, 53, 53, 54, 54, 56, 56, 60, 60, 61, 61, 61, 62, 63, 64, 64, 71, 81, 81, 81, 84, 84, 88, 88, 93, 94, 94, 95, 95, 176, 177, 221, 221, 231, 231, 248, 259]}, "dispersion_cm-1": {"(ζ, 0, 0)": {"ζ = 0": [0, 0, 0, 23, 23, 33, 33, 40, 41, 41, 42, 42, 43, 43, 45, 45, 46, 47, 48, 50, 53, 53, 58, 58, 63, 64, 66, 67, 67, 67, 73, 74, 75, 76, 77, 78, 84, 84, 84, 84, 89, 89, 91, 93, 96, 104, 175, 176, 224, 227, 227, 236, 248, 248], "ζ = 1/2*": [25, 26, 28, 30, 30, 35, 37, 38, 39, 41, 42, 42, 44, 44, 45, 47, 48, 49, 50, 50, 54, 54, 54, 58, 60, 60, 62, 62, 62, 63, 67, 70, 72, 72, 75, 82, 83, 84, 86, 91, 92, 92, 93, 94, 94, 98, 176, 176, 224, 226, 228, 234, 248, 252], "ζ = 1": [30, 30, 33, 33, 33, 36, 40, 40, 41, 41, 41, 42, 46, 46, 47, 48, 48, 52, 53, 53, 54, 54, 56, 56, 60, 60, 61, 61, 61, 62, 63, 64, 64, 71, 81, 81, 81, 84, 84, 88, 88, 93, 94, 94, 95, 95, 176, 177, 221, 221, 231, 231, 248, 259]}, "(ζ, ζ, 0)": {"ζ = 0": [0, 0, 0, 23, 23, 33, 33, 40, 41, 41, 42, 42, 43, 43, 45, 45, 46, 47, 48, 50, 53, 53, 58, 58, 63, 64, 66, 67, 67, 67, 73, 74, 75, 76, 77, 78, 84, 84, 84, 84, 89, 89, 91, 93, 96, 104, 175, 176, 224, 227, 227, 236, 248, 248], "ζ = 1/4*": [15, 20, 21, 29, 31, 32, 37, 38, 38, 41, 41, 42, 43, 44, 45, 45, 47, 48, 48, 49, 52, 57, 57, 57, 59, 61, 62, 64, 67, 68, 68, 70, 70, 78, 79, 82, 83, 84, 85, 85, 91, 92, 92, 93, 95, 103, 176, 176, 224, 225, 228, 235, 248, 250], "ζ = 1/2": [18, 28, 29, 33, 35, 35, 35, 36, 38, 40, 41, 41, 43, 45, 46, 47, 47, 48, 51, 51, 51, 55, 56, 57, 59, 59, 59, 59, 67, 68, 68, 69, 70, 74, 78, 81, 84, 84, 86, 89, 90, 91, 93, 93, 93, 101, 176, 176, 221, 226, 228, 235, 248, 252]}, "(0, 0, ζ)": {"ζ = 0": [0, 0, 0, 23, 23, 33, 33, 40, 41, 41, 42, 42, 43, 44, 45, 45, 45, 47, 50, 53, 53, 54, 58, 58, 63, 64, 66, 67, 67, 67, 67, 73, 75, 77, 77, 84, 84, 84, 84, 89, 89, 90, 92, 93, 93, 96, 175, 176, 224, 224, 227, 227, 248, 258], "ζ = 1/2*": [17, 17, 25, 31, 31, 35, 35, 37, 38, 43, 43, 43, 44, 44, 48, 48, 49, 49, 50, 50, 53, 54, 57, 57, 62, 62, 62, 63, 64, 65, 65, 71, 72, 76, 79, 79, 83, 85, 85, 89, 89, 91, 94, 94, 94, 95, 176, 176, 223, 223, 229, 229, 248, 258], "ζ = 1": [30, 30, 33, 33, 33, 36, 40, 40, 41, 41, 41, 42, 46, 46, 47, 48, 48, 52, 53, 53, 54, 54, 56, 56, 60, 60, 61, 61, 61, 62, 63, 64, 64, 71, 81, 81, 81, 84, 84, 88, 88, 93, 94, 94, 95, 95, 176, 177, 221, 221, 231, 231, 248, 259]}}, "density_of_states": {"bin_width_cm-1": 20, "percent_of_modes": [1, 15, 31, 18, 19, 0, 0, 0, 4, 0, 0, 7, 4]}, "mean_frequency_cm-1": 83, "mean_frequency_by_element_cm-1": {"Cs": 54, "Fe": 172, "Br": 82}, "debye_temperature_of_the_mean_frequency_K": 159, "widest_gap_cm-1": 71, "branch_groups": [{"branches": 46, "range_cm-1": [0, 104], "kinetic_energy_percent": {"Br": 56, "Cs": 39}}, {"branches": 2, "range_cm-1": [175, 177], "kinetic_energy_percent": {"Br": 99}}, {"branches": 4, "range_cm-1": [221, 236], "kinetic_energy_percent": {"Fe": 61, "Br": 39}}, {"branches": 2, "range_cm-1": [248, 259], "kinetic_energy_percent": {"Fe": 67, "Br": 33}}], "zero_point_energy_meV_per_atom": 15.4, "vibrational_free_energy_meV_per_atom": {"50 K": 13, "100 K": 1, "200 K": -36, "298 K": -86, "600 K": -282, "1000 K": -603}, "vibrational_entropy_J_per_K_mol_atoms": {"50 K": 14.2, "100 K": 27.7, "200 K": 43.6, "298 K": 53.2, "600 K": 70.5, "1000 K": 83.2}, "isochoric_heat_capacity_J_per_K_mol_atoms": {"50 K": 16.9, "100 K": 21.6, "200 K": 23.9, "298 K": 24.4, "600 K": 24.8, "1000 K": 24.9}, "isochoric_specific_heat_at_298_K_J_per_g_K": 0.258, "mean_on_site_force_constant_N_per_m": {"Cs": 26, "Fe": 121, "Br": 46}, "rms_displacement_along_one_axis_at_298_K_Å": {"Cs": 0.175, "Fe": 0.162, "Br": 0.187}, "rms_displacement_along_one_axis_at_0_K_Å": {"Cs": 0.052, "Fe": 0.054, "Br": 0.06}, "rms_displacement_by_axis_at_298_K_Å": {"Cs": {"c": 0.183, "perpendicular to c": 0.17}, "Fe": {"c": 0.137, "perpendicular to c": 0.173}, "Br": {"c": 0.185, "perpendicular to c": 0.188}}}, "ground_state": {"method": "r²SCAN+U+rVV10", "program": "dft", "energy_above_hull_meV_per_atom": 10, "magnetic_order": "ferromagnetic", "kind_of_order_is_decided_in_this_method": false}, "notes_on_the_results": {"notes": ["The zone's boundary is listed only where a wave doubles the cell. The softest mode there has 58% of its kinetic energy on Br, 30% on Cs and 11% on Fe.", "The forces are those of its calculated ferromagnetic order at 0 K.", "The remaining notes are on the crystal's structure and ground state.", "The magnetic order is undecided, since the lowest states are too close to rank with confidence.", "The gap depends on the order: in r²SCAN+U+rVV10 and on the same k-points, another state, with opposed spins and no net moment, has a gap that is 0.08 eV wider."]}, "run_times": {"this_property": ["r²SCAN+U+rVV10 single point, 29 runs (spin-polarised): from 17 s (18 atoms, 32 k-points) to 99 s (36 atoms, 16 k-points) on 16 vCPUs (AMD EPYC), summing to 31 min.", "PBEsol+U single point, 4 runs (18 atoms, spin-polarised): from 10 s (2×2×2 k-mesh, light settings) to 17 s (16 k-points) on 4 vCPUs (AMD EPYC), summing to 52 s.", "PBEsol+U search for the lowest filling of the orbitals, 2 runs (18 atoms, 9 k-points, spin-polarised, light settings): 11 s to 3.0 min each on 4 vCPUs (AMD EPYC).", "PBEsol+U relaxation (18 atoms, 16 k-points, spin-polarised, 5 steps): 29 s on 4 vCPUs (AMD EPYC).", "PBEsol+U relaxation (18 atoms, 75 k-points, spin-polarised, 2 steps): 15 s on 16 vCPUs (AMD EPYC).", "PBEsol+U single point with band energies, 2 runs (18 atoms, 75 k-points, spin-polarised): 16 s (bands at 16 k-points) and 20 s (bands at 32 k-points) on 16 vCPUs (AMD EPYC).", "PBEsol+U DFPT permittivity and Born charges with their ground state (18 atoms, 3×3×3 k-mesh, further k-points of its own for the field's response, spin-polarised): 92 s on 16 vCPUs (AMD EPYC).", "phonopy, phonon spectrum and thermal properties from given force constants (18 atoms): 3 s on 4 vCPUs (AMD EPYC).", "phonopy, phonon density of states from given force constants (18 atoms): 2 s on 4 vCPUs (AMD EPYC).", "phonopy, phonon dispersion from given force constants (18 atoms): 2 s on 4 vCPUs (AMD EPYC).", "Together these used 9.1 vCPU-hours."]}}